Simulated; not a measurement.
{"formula": "C6H13HgNO2Se", "space_group": "P2_1", "property": "Bader charges", "method": {"name": "r²SCAN+rVV10, with Bader's analysis of the density", "program": "our DFT code", "known_error": "In our tests on over 100 crystals, our DFT code's and VASP's mean charges of an element differed by 0.01 e in the median, and by about 0.3 e at most, in perchlorates, where our DFT code's match a calculation with all the electrons."}, "notes": ["Sites are numbered by element in the order of the structure's list, and are given only where an element's atoms differ by 0.05 e or more.", "A Bader charge is not an oxidation state: in a salt it's usually smaller, and in an alloy it also counts how the atoms share the space.", "Our own script averages the atoms' charges, and gives any maximum of the density on a bond between two like atoms of a non-metal or metalloid to those atoms.", "The values leave out spin–orbit coupling.", "The remaining notes are on the crystal's structure and ground state.", "In a crystal of molecules, the gap in r²SCAN+rVV10 was typically 35 to 45% narrower than by G₀W₀ in our tests."], "structure": {"cell": {"a": 6.581, "b": 5.794, "c": 12.942, "beta": 89.54}, "sites": [["N", "2a", 0.2171, -0.005, 0.4709], ["H", "2a", 0.0638, 0.1847, 0.3031], ["H", "2a", 0.0648, 0.9868, 0.4544], ["H", "2a", 0.1587, 0.8812, 0.8273], ["H", "2a", 0.2511, 0.8162, 0.2615], ["H", "2a", 0.1185, 0.1854, 0.8203], ["H", "2a", 0.2603, 0.432, 0.0988], ["H", "2a", 0.2791, 0.8358, 0.4515], ["H", "2a", 0.2776, 0.346, 0.2638], ["H", "2a", 0.2667, 0.3228, 0.9713], ["H", "2a", 0.3704, 1.074, 0.824], ["H", "2a", 0.4651, 0.9799, 0.2231], ["H", "2a", 0.4784, 0.1365, 0.4044], ["H", "2a", 0.4776, 0.2721, 0.0533], ["Hg", "2a", 0.2271, 0.0338, 0.6367], ["C", "2a", 0.2302, 0.1828, 0.2985], ["C", "2a", 0.2168, 0.0434, 0.7963], ["C", "2a", 0.2994, 0.9832, 0.2309], ["C", "2a", 0.2993, 0.4155, 0.4584], ["C", "2a", 0.3157, 0.1764, 0.4084], ["C", "2a", 0.313, 0.2899, 0.0504], ["O", "2a", 0.2113, 0.4388, 0.5445], ["O", "2a", 0.3802, 0.5779, 0.408], ["Se", "2a", 0.1836, 1.0007, 0.0918]], "relaxed_in": "r²SCAN+rVV10", "starting_structure": "a measured one from the Crystallography Open Database"}, "values": {"mean_charges_e": {"N": -1.16, "H": 0.11, "Hg": 0.69, "C": 0.24, "O": -1.27, "Se": 0.14}, "charges_of_unlike_sites_e": {"H1": 0.01, "H2": 0.46, "H3": 0.05, "H4": 0.05, "H5": 0.03, "H6": 0.04, "H7": 0.5, "H8": 0.04, "H9": 0.06, "H10": 0.03, "H11": 0.03, "H12": 0.07, "H13": 0.06, "C1": 0.03, "C2": -0.24, "C3": -0.17, "C4": 1.72, "C5": 0.32, "C6": -0.22}, "mean_basin_volumes_Å3": {"N": 12.0, "H": 6.2, "Hg": 27.2, "C": 8.9, "O": 15.9, "Se": 33.9}}, "ground_state": {"method": "r²SCAN+rVV10", "program": "our DFT code", "energy_above_hull_meV_per_atom": 165, "magnetic_order": "none"}, "notes_on_the_results": {"notes": ["The basins leave out 3% of the cell, where the density is under 0.001 electrons per bohr³.", "The remaining notes are on the crystal's structure and ground state.", "Its volume ends 8% smaller than in the measured structure from which it began. The calculation leaves out thermal and zero-point expansion."]}, "run_times": {"this_property": ["Our DFT code, r²SCAN+rVV10 single point with Bader charges (48 atoms, 80 k-points): 16 s on 16 vCPUs (AMD EPYC)."]}}